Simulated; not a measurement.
{"formula": "SrRu(BO3)2", "space_group": "R-3", "property": "refractive index and optical absorption", "method": {"name": "r²SCAN by independent particles, moved to HSE06's gap, without excitons, local fields, phonons or spin–orbit coupling", "program": "dft", "known_error": "We have no test on magnets, and in our tests on 54 other crystals with direct gaps over 1.2 eV, it missed the refractive index measured below the gap by 3% on average."}, "notes": ["The onsets share the error of HSE06's gap. In our one test on a magnet of a 4d or 5d metal HSE06's gap was about 2 eV wider than the measured one, and in 44 magnetic insulators of 3d metals it missed by 0.7 eV on average.", "The remaining notes are on the crystal's structure and ground state.", "r²SCAN can choose the wrong magnetic order, or give one to a crystal that really has none."], "caution": "Some of these results are doubtful; see the notes after them.", "values": {"refractive_index_at_long_wavelengths": 1.99, "electronic_permittivity": 3.96, "refractive_index_at_589_nm": 2.17, "refractive_index_at_589_nm_by_polarisation": {"across c": 2.27, "along c": 1.96}, "birefringence_at_long_wavelengths": 0.228, "birefringence_at_589_nm": 0.392, "abbe_number": null, "onset_of_direct_absorption_at_1_per_μm_eV": 2.17, "onset_above_band_gap_eV": 0.08, "onset_of_direct_absorption_at_10_per_μm_eV": 3.48, "direct_absorption_at_589_nm_per_μm": 0, "efficiency_of_an_ideal_solar_cell_0.5_μm_thick_by_direct_absorption_percent": 12.8}, "structure": {"cell": {"a": 4.891, "c": 16.62}, "sites": [["Sr", "3a", 0, 0, 0], ["Ru", "3b", 0, 0, 0.5], ["B", "6c", 0, 0, 0.2324], ["O", "18f", 0.0315, 0.4133, 0.9033]], "relaxed_in": "r²SCAN", "starting_structure": "a calculated one from the Open Quantum Materials Database"}, "ground_state": {"method": "r²SCAN", "program": "dft", "energy_above_hull_meV_per_atom": 71, "magnetic_order": "antiferromagnetic"}, "notes_on_the_results": {"notes": ["Every transition is moved up by 1.56 eV, which makes the least direct gap 2.14 eV, as in HSE06. The band gap in HSE06 is 2.08 eV, and without phonons nothing is absorbed between the two.", "The transition across r²SCAN's least direct gap is forbidden or nearly so: its Kane energy 2|p|²/m is under 0.01 eV. No transition at that point up to 3.0 eV higher has a mean Kane energy of 1 eV.", "Some polarisation reaches 1 per μm at 2.15 eV, and at 2.39 eV all of them do, a spread of 0.23 eV. By axis, it is first reached at 2.16 eV across c and 2.18 eV along c.", "Up to 9 eV, the mean ε₂, smoothed by 0.1 eV, has 5 peaks, of which the lowest in energy and the most prominent are 0.89 at 2.3 eV, 2.1 at 3.6 eV, 3.0 at 4.5 eV and 3.9 at 7.2 eV.", "The mean index doesn't rise from 656 nm to 486, where it is 2.08 and 1.94, so it has no Abbe number.", "Sunlight (AM1.5G) offers 12.8 mA/cm² above the band gap of 2.08 eV, of which a film 500 nm thick on a mirror, with no reflection at its front, absorbs 7.9 by direct transitions. With only the radiative loss of a perfect absorber with that gap, a film's efficiency would be 12.8%. That is as uncertain as the absorption near the edge.", "The shift exceeds the gap that it corrects, so the strength of the absorption near the edge is uncertain. Where that absorption is strong, the index is uncertain too, even at long wavelengths. In a magnet one shift for all transitions is crude, and those within an ion's own shell, which colour many such crystals, are missing. Its magnetic order, with its orbitals, has less symmetry than the given structure, and so adds to any difference between polarisations. Domains, or warmth, would average that part out.", "The order of its spins splits polarisations that the given structure makes alike, so the spread of the onsets is unsure, and the birefringence may owe something to that order.", "HSE06 can hold up moments and open a false gap in a compound of a 4d or 5d metal that is really a metal, as many ruthenates and molybdates are.", "The remaining notes are on the crystal's structure and ground state.", "In its magnetic order, a distortion strains the crystal by up to 2.2% and shifts atoms by up to 0.04 Å, which is averaged out in the structure that is given.", "Without a U, the gap in r²SCAN of a compound with moments on an open d shell can be several times too narrow.", "The ground state leaves out spin–orbit coupling, which is strong on Ru, and can change or remove the moments, and with them the order and any gap."]}, "run_times": {"this_property": ["HSE06 single point with band energies (20 atoms, 40 k-points, bands at 6 k-points, spin-polarised): 52 s on 16 vCPUs (AMD EPYC).", "r²SCAN single point with independent-particle optics (20 atoms, 168 k-points, 142 bands, k·p interpolation between the k-points, spin-polarised): 88 s on 16 vCPUs (AMD EPYC).", "r²SCAN single point with independent-particle optics (20 atoms, 168 k-points, 1 k-point for the optics, 46 empty bands, spin-polarised): 37 s on 16 vCPUs (AMD EPYC).", "Together these used 47 vCPU-minutes."]}}